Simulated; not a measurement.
{"formula": "Sr2MgZn2Sn2(PO4)4", "space_group": "P1", "property": "effective masses", "method": {"name": "r²SCAN without spin–orbit coupling or phonons, as the bare bands' conductivity masses, averaged over each edge's carriers at 300 K", "program": "The DFT code and BoltzTraP2 26.3.1", "known_error": "In our tests against HSE06 with spin–orbit coupling, r²SCAN's mean masses were 8% off for the electrons of 12 semiconductors and 13% off for the holes of nine, which were mostly too light."}, "notes": ["A carrier's mass is the harmonic mean over directions.", "The distance to the next band is the least at one k-point, among the states within 0.1 eV of the edge.", "Values are capped at 50 mₑ. A heavier mass is only rough, and the interpolation's noise can make it far too light.", "Coordinates of k are in the reciprocal axes of the conventional cell.", "The remaining notes are on the crystal's structure and ground state.", "The gap of an oxide of Zn, Cd, In or tetravalent Sn in r²SCAN is often half the real one."], "caution": "The crystal's structure or ground state is in some doubt; see the notes after the results.", "structure": {"cell": {"a": 5.696, "b": 8.108, "c": 9.25, "alpha": 69.43, "beta": 78.15, "gamma": 85.81}, "sites": [["Sr", "1a", 0, 0, 0], ["Sr", "1a", 0.3197, 0.5628, 0.9475], ["Mg", "1a", 0.9558, 0.402, 0.7855], ["Zn", "1a", 0.1336, 0.0841, 0.3913], ["Zn", "1a", 0.3139, 0.345, 0.3825], ["Sn", "1a", 0.5665, 0.9508, 0.5087], ["Sn", "1a", 0.744, 0.5913, 0.3992], ["P", "1a", 0.3892, 0.7991, 0.2102], ["P", "1a", 0.5114, 0.2156, 0.7093], ["P", "1a", 0.7943, 0.3374, 0.1758], ["P", "1a", 0.9449, 0.7451, 0.7259], ["O", "1a", -0.0129, 0.8095, 0.8532], ["O", "1a", 0.1551, 0.6214, 0.6964], ["O", "1a", 0.205, 0.9288, 0.2566], ["O", "1a", 0.2669, 0.2569, 0.7964], ["O", "1a", 0.3312, 0.7838, 0.0625], ["O", "1a", 0.3801, 0.6111, 0.3432], ["O", "1a", 0.5039, 0.0261, 0.71], ["O", "1a", 0.5332, 0.3782, 0.1606], ["O", "1a", 0.5533, 0.3377, 0.5326], ["O", "1a", 0.6497, 0.8548, 0.1922], ["O", "1a", 0.7176, 0.2399, 0.7842], ["O", "1a", 0.7208, 0.6262, 0.7734], ["O", "1a", 0.81, 0.1569, 0.3103], ["O", "1a", 0.9013, 0.4839, 0.2149], ["O", "1a", 0.923, 0.8998, 0.5704], ["O", "1a", 0.9499, 0.3269, 0.0223]], "relaxed_in": "r²SCAN", "starting_structure": "a calculated one from the Materials Project"}, "values": {"electron_mass_mₑ": 0.72, "electron_masses_by_direction_mₑ": {"at 6° from [1−10]": 0.27, "at 14° from [110]": 3.1, "at 2° from the normal to the ab plane": 16}, "electron_density_of_states_mass_mₑ": 1.8, "effective_density_of_conduction_states_at_300_K_per_cm3": 6.1e+19, "conduction_bottom_at": "zone-boundary point k = (0.5, 0, 0.5)", "distance_to_the_next_conduction_band_eV": 1.38, "hole_mass_mₑ": 2.1, "hole_masses_by_direction_mₑ": {"at 13° from [1−10]": 0.79, "at 19° from a": 6.5, "normal to the ab plane": "over 50"}, "hole_density_of_states_mass_mₑ": 5.8, "effective_density_of_valence_states_at_300_K_per_cm3": 3.5e+20, "valence_top_at": "zone-boundary point k = (0, 0.5, 0)", "distance_to_the_next_valence_band_eV": 1.35}, "ground_state": {"method": "r²SCAN", "program": "dft", "energy_above_hull_meV_per_atom": 106, "magnetic_order": "none"}, "notes_on_the_results": {"notes": ["Holes, whose edge lies at the zone-boundary point k = (0, 0.5, 0): 0.79 mₑ at 13° from [1−10], 6.47 at 19° from a and 270 normal to the ab plane, with a harmonic mean of 2.10. Their density-of-states mass, with all bands and valleys, is 5.82 mₑ. At the edge's own wavevector, the next band lies 1.68 eV lower. Among the states within 0.1 eV of the edge, that vertical distance falls to about 1.35 eV.", "The remaining notes are on the crystal's structure and ground state.", "Learned potentials relaxed some other structures of this formula and put them higher, and DFT didn't calculate them, so one may still be lower."]}, "run_times": {"this_property": ["r²SCAN single point with band energies, 6 runs (27 atoms, 36 k-points): from 11 s (bands at 1 k-point) to 63 s (bands at 320 k-points) on 16 vCPUs (AMD EPYC), summing to 4.2 min.", "BoltzTraP2, band interpolation and Boltzmann transport (27 atoms, 2 bands, 617 irreducible k-points): 8 s on 4 vCPUs (AMD EPYC).", "Together these used 68 vCPU-minutes."]}}